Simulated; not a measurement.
{"formula": "(NH4)2MoCl6", "space_group": "C2/m", "property": "orbital make-up of the electronic states", "method": {"name": "r²SCAN+U+rVV10 (U = 2.7 eV on Mo), with Löwdin's projections of the states", "program": "our DFT code", "known_error": "In our tests on eleven compounds of Cr to Ni, VASP's U, which acts on other orbitals than our DFT code's, gave the d states 1 to 9 points more of the valence edge, in one made the lowest empty state another band's, and moved the d states' centre up by up to 0.4 eV and the anion's p down by up to 0.6 in the five where those were compared, while another choice of orbitals often changes a share by 10 to 60% of itself."}, "notes": ["Our DFT code projects the states on free atoms' orbitals, made orthogonal by Löwdin's method, and our own script averages over energy, so counts and shares are approximate.", "A shell's centre is the mean energy of the middle 80% of its filled states, over all its element's atoms, and its marks are the means around their 10% and 90% points. Its count includes its share of the bonds, so a formally empty shell has one too.", "What a shell has below the lowest energy that is counted, as in the 2s bands of N, O and F, is left out, so its count can be short.", "Energies are from the valence-band top, and states are counted down to −12 eV. A shell may have gaps between its marks, so its centre is a mean and needn't be a level. Weight in a distant band can pull a mark far out, and the centre too.", "The U lowers the filled states of the shell that it acts on and raises the empty ones, so these figures depend on its size.", "The shares of the highest filled and the lowest empty state are means over any states that are degenerate with them. Those within 0.3 eV can differ, since a flatter band nearby can outweigh that state.", "The rest of the states lies in shells that aren't named, such as most elements' outer s, or in no orbital, as between the atoms. Most metals' empty p shells aren't projected on, so their neighbours' counts and shares take in part of that weight.", "The remaining notes are on the crystal's structure and ground state.", "r²SCAN+U+rVV10 can choose the wrong magnetic order, or give one to a crystal that really has none.", "With a U, an order of the d orbitals can distort a crystal far more than it really does."], "caution": "The crystal's structure or ground state is in some doubt; see the notes after the results.", "values": {"filled_shells": {"N 2p": {"electrons_per_atom": 4.2, "centre_eV": -7.88, "lower_mark_eV": -8.0, "upper_mark_eV": -7.6}, "H 1s": {"electrons_per_atom": 0.4, "centre_eV": -7.88, "lower_mark_eV": -8.0, "upper_mark_eV": -7.2}, "Mo 4d": {"electrons_per_atom": 4.1, "centre_eV": -2.99, "lower_mark_eV": -4.1, "upper_mark_eV": -0.1}, "Cl 3p": {"electrons_per_atom": 5.5, "centre_eV": -1.89, "lower_mark_eV": -3.6, "upper_mark_eV": -0.7}}, "shares_within_0.3_eV_of_the_valence_band_top_percent": {"Cl 3p": 59, "Mo 4d": 38, "H 1s": 1, "the rest": 2}, "shares_within_0.3_eV_of_the_conduction_band_bottom_percent": {"Mo 4d": 70, "Cl 3p": 26, "H 1s": 1, "the rest": 3}, "shares_of_the_highest_filled_state_percent": {"Cl 3p": 62, "Mo 4d": 36, "the rest": 2}, "shares_of_the_lowest_empty_state_percent": {"Mo 4d": 74, "Cl 3p": 21, "H 1s": 2, "the rest": 3}}, "structure": {"cell": {"a": 12.286, "b": 6.831, "c": 6.82, "beta": 123.71}, "sites": [["N", "4i", 0.2473, 0, 0.7463], ["H", "4i", 0.2649, 0, 0.6151], ["H", "4i", 0.3337, 0, 0.9089], ["H", "8j", 0.1949, 0.1228, 0.7305], ["Mo", "2a", 0, 0, 0], ["Cl", "4i", 0.2384, 0, 0.2501], ["Cl", "8j", 0.0055, 0.2463, 0.7597]], "relaxed_in": "r²SCAN+U+rVV10 (U = 2.7 eV on Mo)", "starting_structure": "a calculated one, made by putting other elements into a structure from the Materials Project or the Crystallography Open Database and relaxing it with the learned potential PET-OMat"}, "ground_state": {"method": "r²SCAN+U+rVV10", "program": "our DFT code", "energy_above_hull_meV_per_atom": 0, "magnetic_order": "antiferromagnetic"}, "notes_on_the_results": {"notes": ["The remaining notes are on the crystal's structure and ground state.", "The crystal's relaxation began in space group Fm-3m with 17 atoms in the primitive cell, and didn't keep that symmetry.", "The electrons with a U may settle in several states, and this is the lowest that a search found in this cell.", "The gap in r²SCAN+U+rVV10 may be too narrow, but a U on Mo or W can also open a gap in a crystal that is really a metal."]}, "run_times": {"this_property": ["Our DFT code, r²SCAN+U+rVV10 single point with density of states (34 atoms, 48 k-points, 384-point k-mesh for the density of states, spin-polarised): 80 s on 16 vCPUs (Intel Xeon)."]}}